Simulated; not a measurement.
{"formula": "CaCuIn3", "space_group": "Pnma", "property": "plasma frequency and Fermi velocity", "method": {"name": "r²SCAN", "program": "The DFT code and BoltzTraP2 26.3.1", "known_error": "In our tests on 28 metals, its plasma frequencies missed the measured ones by 13% in the median and were mostly too high, most of all in the magnets Fe and FeSn, at 1.7 and 2.6 times the measured."}, "notes": ["BoltzTraP2 interpolated the bands from 1440 irreducible k-points. The sums over the Fermi surface are at 300 K, without spin–orbit coupling. The plasma frequency is Drude's, unscreened. All electrons are taken to have one mean free path λ, which isn't calculated. Correlations that make electrons heavier are left out."], "values": {"plasma_frequency_eV": 4.21, "rms_fermi_velocity_1e5_m_per_s": 7.14, "resistivity_times_mean_free_path_1e-16_ohm_m2": 21.1, "lowest_plasma_frequency_eV": 2.23, "highest_plasma_frequency_eV": 5.48, "resistivity_times_mean_free_path_along_best_axis_1e-16_ohm_m2": 12.8, "resistivity_times_mean_free_path_along_worst_axis_1e-16_ohm_m2": 61.9}, "structure": {"cell": {"a": 8.931, "b": 4.398, "c": 11.705}, "sites": [["Ca", "4c", 0.1877, 0.25, 0.0019], ["Cu", "4c", 0.1112, 0.25, 0.6386], ["In", "4c", 0.0629, 0.25, 0.4132], ["In", "4c", 0.3617, 0.25, 0.2896], ["In", "4c", 0.3927, 0.25, 0.7049]], "relaxed_in": "r²SCAN", "starting_structure": "a calculated one from the Alexandria database"}, "ground_state": {"method": "r²SCAN", "program": "dft", "energy_above_hull_meV_per_atom": 43, "magnetic_order": "none"}, "notes_on_the_results": {"notes": ["The plasma frequency is 5.48 eV along b, 4.25 along a and 2.23 along c, with a root mean square of 4.21. On their own k-mesh, these sums have 0.31 states per eV and atom at the Fermi level.", "The resistivity times λ is 12.8 × 10⁻¹⁶ Ω m² along b, 20.9 along a and 61.9 along c, with a harmonic mean of 21.1."]}, "run_times": {"this_property": ["r²SCAN single point with band energies, 10 runs (20 atoms, 120 k-points): from 23 s (bands at 40 k-points) to 2.8 min (bands at 320 k-points) on 16 vCPUs, summing to 14 min.", "BoltzTraP2, band interpolation and Boltzmann transport, 5 runs (20 atoms, 10 bands): from 6 s (40 irreducible k-points) to 20 s (1,440 irreducible k-points) on 4 vCPUs (Intel Xeon), summing to 46 s.", "Together these used 3.7 vCPU-hours."]}}